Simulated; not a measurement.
{"formula": "Ba4CoNbO8", "space_group": "Cmmm", "property": "effective masses", "method": {"name": "r²SCAN+U without spin–orbit coupling or phonons, as the bare bands' conductivity masses, averaged over each edge's carriers at 300 K", "program": "The DFT code and BoltzTraP2 26.3.1"}, "notes": ["A carrier's mass is the harmonic mean over directions.", "The distance to the next band is the least at one k-point, among the states within 0.1 eV of the edge.", "The moments are held in their order, which a real crystal may have lost at 300 K. Another order, even of nearly the same energy, can halve or double a heavy mass.", "Values are capped at 50 mₑ. A heavier mass is only rough, and the interpolation's noise can make it far too light.", "These masses can depend strongly on the U, and with the same U two codes differed by a quarter in one of our tests. Real carriers in such a crystal may hop as small polarons, which are left out.", "The remaining notes are on the crystal's structure and ground state.", "In our tests on oxides, the gap in r²SCAN with a U missed measured ones by 0.5 eV on average, and was about as often too wide as too narrow.", "r²SCAN+U can choose the wrong magnetic order, or give one to a crystal that really has none."], "caution": "Some of these results are doubtful; see the notes after them.", "values": {"electron_mass_mₑ": 25, "electron_masses_by_direction_mₑ": {"along b": 12, "along a": 32, "along c": "over 50"}, "electron_density_of_states_mass_mₑ": 20, "effective_density_of_conduction_states_at_300_K_per_cm3": 2.2e+21, "distance_to_the_next_conduction_band_of_its_spin_eV": 0.0, "hole_mass_mₑ": 4.3, "hole_masses_by_direction_mₑ": {"along a": 3.1, "along c": 4.4, "along b": 6.5}, "hole_density_of_states_mass_mₑ": 3.8, "effective_density_of_valence_states_at_300_K_per_cm3": 1.9e+20, "distance_to_the_next_valence_band_of_its_spin_eV": 0.31}, "structure": {"cell": {"a": 5.811, "b": 13.151, "c": 5.798}, "sites": [["Ba", "4i", 0, 0.3558, 0], ["Ba", "4j", 0, 0.1421, 0.5], ["Co", "2a", 0, 0, 0], ["Nb", "2c", 0.5, 0, 0.5], ["O", "4i", 0, 0.1466, 0], ["O", "4j", 0, 0.346, 0.5], ["O", "8o", 0.2589, 0, 0.2577]], "relaxed_in": "r²SCAN+U (U = 2.3 eV on Co)", "starting_structure": "a calculated one, made by putting other elements into a structure from the Materials Project or the Crystallography Open Database and relaxing it with the learned potential PET-OMat"}, "ground_state": {"method": "r²SCAN+U", "program": "dft", "energy_above_hull_meV_per_atom": 0, "magnetic_order": "antiferromagnetic", "kind_of_order_is_decided_in_this_method": false}, "notes_on_the_results": {"notes": ["Electrons: 11.9 mₑ along b, 31.7 along a and 300 along c, with a harmonic mean of 25.2. Their density-of-states mass, with all bands and valleys, is 19.9 mₑ. At the edge's own wavevector, the next band of its spin lies 0.03 eV higher. Among the states within 0.1 eV of the edge, that vertical distance falls to zero.", "The gap of these bands, 1.77 eV, is well under HSE06's, 3.02, but HSE06 can overstate the gaps of such compounds, so either may be the nearer.", "The magnetic cell is twice as large as the crystal's primitive cell. That folds the bands, so the next band can be the same one, brought from another wavevector."], "on_the_method": {"known_error": "We have no test on magnets or on bands as narrow as its electrons' and holes', whose masses depend strongly on the functional and the U, and whose real carriers often hop as small polarons."}}, "run_times": {"this_property": ["r²SCAN+U single point with band energies, 5 runs (28 atoms, 108 k-points, spin-polarised): from 59 s (bands at 34 k-points) to 3.0 min (bands at 320 k-points) on 16 vCPUs (AMD EPYC), summing to 9.0 min.", "BoltzTraP2, band interpolation and Boltzmann transport (28 atoms, 10 bands, 264 irreducible k-points): 4 s on 4 vCPUs (Intel Xeon).", "Together these used 2.4 vCPU-hours."]}}